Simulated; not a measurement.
{"film": "amorphous Ga–Zn oxide (Ga:Zn = 1:1)", "defect": "one added H", "method": "Plane-wave PAW DFT in VASP 6.6.1, with the potentials In_d, Ga_d_GW, Zn, O and H, at 450 eV, in a periodic amorphous cell of about 72 metal atoms, made self-consistent at the one k-point (¼, ¼, ¼). Each run begins with a rough one in PBEsol, which in a charged cell gives a BRMIX warning, as it starts from neutral atoms. Every run is a single point at a structure that r²SCAN relaxed in our DFT code, in a cell that a learned potential had quenched. A defect's structure is a minimum from a search about one site. It needn't be the lowest there, nor its charge the stable one. The cell has one defect for about 100 O, and a uniform background cancels any charge. Its O are matched to the perfect film's by the least movement, which also names any vacant site, and a distance from the defect is from the nearest of that site and its H. r²SCAN and LAK are meta-GGAs, and HSE06 is a screened hybrid. A quadrupole coupling, as NMR sees it, is C_Q = eQV_zz/h, where V_zz is the largest principal value in size of the electric field gradient at the nucleus, with the atoms at rest and no spin. η is that tensor's asymmetry, from 0 to 1, and near 1 the sign of C_Q means little. Q is 2.85783 for ²H, −25.58 for ¹⁷O, 772 for ¹¹⁵In, 107 for ⁷¹Ga and 122 for ⁶⁷Zn, in mb (Pyykkö, Mol. Phys. 116, 1328, 2018), the last good to 8%. The cores are frozen, so their polarisation is left out. The atoms described are any H, any hydroxyl's O, the nearest metal to any H on metal and, where electrons are trapped, the nearby metal or pair of metals whose spheres gain most s electrons in r²SCAN. Beside an H, those must also match the metals that hold the electrons in our DFT code. If that leaves no O or no metal, the most changed one is added, which is that within 4 Å whose 1s level the defect moves most, up or down. In, Ga and Zn count as bonded to O within 2.65, 2.35 and 2.5 Å, and to H within 2.45, 2.2 and 2.25, and H to O within 1.3.", "film's_making": "The film is modelled by 8 cubic, periodic and stoichiometric cells of 162 atoms, with no surface and no hydrogen of their own. A learned potential cooled each from a melt, at 10 K/ps from 1,900 to 700 K, at no pressure. r²SCAN relaxed the cells to zero pressure, though a cube keeps a shear stress of about 1 GPa, and aged them: it put a vacancy (neutral, and +2) or a proton at each O, or a hydride beside each metal atom, relaxed, undid that and relaxed again, and kept any form that was over 0.04 eV lower with no O–O or metal–metal bond. A wider search can still find lower ones. A sputtered or ALD film isn't made so, and its structure may differ.", "known_errors": "Against PySCF's r²SCAN with all electrons in 11 small molecules, the gradients at In, Ga and Zn were on average 10 to 12% too small with the usual potentials, and 2 to 4% with semicore ones, which free the next s and p shells. With either they were about 4% too small at O, and 3% too large at H. In four cells of amorphous InGaZnO₄, semicore potentials raised In's by 10%, Ga's by 9% and Zn's by 4%. No value here is corrected for that. In five defects' cells with the usual potentials, a cutoff of 600 eV or four k-points moved an element's in r²SCAN by under 1% on average. No larger cell was tried, and no second code has repeated a film.", "lab_check": "Against seven measured couplings of Zn, Ga and O in crystalline oxides and hydroxides, r²SCAN's median miss was 20%, which misses our bar of 15%, LAK's 20% and HSE06's 18%. r²SCAN's were 20 to 26% too small at three Ga, 43% at the one Zn, and up to 17% too large at three O. With semicore potentials, which we tried afterwards, its median miss was 18%. We found none at In or H, or in a film.", "series": "Quadrupole couplings: added H atoms in amorphous Ga–Zn oxide (Ga:Zn = 1:1)", "cell": {"name": "cell 6, site 107", "atoms_with_no_defect": "Ga36 Zn36 O90", "side_Å": 12.66, "film's_density_g/cm³": 5.17}, "charge": "+1", "hydrogen_is": "a hydroxyl", "atoms_within_4_Å_of_the_defect_or_described_below,_by_their_numbers_in_this_cell,_xyz_in_Å": "H 162: 0.00 0.00 0.00; O 98: -0.37 0.88 -0.19; O 81: 0.12 -2.08 0.57; O 141: 1.74 -0.63 -1.47; Ga 35: -2.18 1.04 0.16; Zn 44: 0.82 2.44 0.07; Ga 1: 1.65 -2.14 -0.47; Zn 51: 0.54 0.10 -2.81; Ga 17: 0.41 -1.94 2.40; O 107: 1.74 -0.73 2.49; O 80: 0.80 2.34 2.08; O 133: -2.97 0.00 1.47; O 85: -3.17 0.29 -1.20; O 84: -1.05 -1.13 3.11; O 154: 2.83 2.05 -0.12; Ga 4: 1.25 0.90 3.18; O 156: 0.33 2.02 -2.90; Zn 40: 3.22 0.55 -1.51; O 112: -2.39 2.84 0.24; O 128: -0.23 -1.74 -3.39; Zn 55: -1.06 -3.64 0.50; O 105: -1.89 -3.27 -1.20", "nuclei": [{"nucleus": "²H of atom 162", "is": "a hydroxyl's H", "neighbours_(and_how_many_O_each_metal_has)": "nearest O at 0.971 and 2.16 Å; its O has Ga at 1.85 Å (4 O), Zn at 1.97 Å (4 O)", "C_Q_MHz": {"r²SCAN": 0.277, "LAK": 0.277, "HSE06": 0.278}, "η": {"r²SCAN": 0.06, "LAK": 0.06, "HSE06": 0.06}}, {"nucleus": "¹⁷O of atom 98", "is": "a hydroxyl's O", "neighbours_(and_how_many_O_each_metal_has)": "Ga at 1.85 Å (4 O), Zn at 1.97 Å (4 O); H at 0.971 Å", "from_the_defect_Å": 0.97, "in_the_perfect_film": "Ga at 1.80 Å (4 O), Zn at 1.91 Å (4 O), Zn at 1.95 Å (5 O)", "moved_from_there_Å": 0.18, "in_the_perfect_film_in_r²SCAN": {"C_Q_MHz": 4.83, "η": 0.44}, "C_Q_MHz": {"r²SCAN": 6.95, "LAK": 6.74, "HSE06": 7.1}, "η": {"r²SCAN": 0.8, "LAK": 0.89, "HSE06": 0.79}}, {"nucleus": "⁷¹Ga of atom 35", "is": "the most changed metal within 4 Å", "neighbours": "O at 1.82, 1.84, 1.85 and 1.86 Å; nearest metal Ga at 2.80 Å", "from_the_defect_Å": 2.42, "in_the_perfect_film": "O at 1.80, 1.84, 1.86 and 1.88 Å; nearest metal Ga at 2.82 Å", "moved_from_there_Å": 0.11, "in_the_perfect_film_in_r²SCAN": {"C_Q_MHz": -14.6, "η": 0.81}, "C_Q_MHz": {"r²SCAN": -9.5, "LAK": -9.5, "HSE06": -10.2}, "η": {"r²SCAN": 0.48, "LAK": 0.45, "HSE06": 0.42}}], "other_atoms_within_4_Å": {"columns": "the atom (and its neighbours), its distance from the defect in Å, C_Q in MHz in the perfect film in r²SCAN, the same here in r²SCAN, LAK and HSE06, and η here in r²SCAN", "rows": ["O 81 (Ga2Zn) 2.16 4.23 3.01 2.71 3.16 0.92", "O 141 (GaZn2, was GaZn3) 2.36 -3.09 4.84 4.50 5.00 0.75", "Zn 44 (4 O) 2.57 -15.3 7.1 7.1 7.2 0.45", "Ga 1 (4 O) 2.74 18.5 15.4 15.6 16.2 0.48", "Zn 51 (4 O, was 5 O) 2.87 16.3 -22.8 -23.1 -23.5 0.97", "Ga 17 (4 O) 3.11 9.1 8.8 8.8 9.3 0.25", "O 107 (Ga2Zn) 3.13 5.00 4.93 4.56 5.17 0.76", "O 80 (Ga2Zn) 3.23 4.80 4.81 4.50 4.95 0.28", "O 133 (Ga3Zn) 3.32 3.65 3.81 3.60 3.91 0.66", "O 85 (Ga2Zn) 3.40 5.22 5.41 4.99 5.60 0.35", "O 84 (Ga2Zn) 3.47 4.53 4.54 4.23 4.70 0.75", "O 154 (GaZn3) 3.50 -2.85 2.81 2.66 2.92 0.97", "Ga 4 (4 O) 3.54 24.7 23.7 23.7 24.6 0.53", "O 156 (GaZn2) 3.55 3.44 2.54 2.37 2.65 0.45", "Zn 40 (4 O) 3.60 -21.1 -20.3 -20.6 -21.0 0.70", "O 112 (Ga2Zn) 3.72 4.96 5.01 4.59 5.21 0.50", "O 128 (Ga2Zn2) 3.82 2.30 2.60 2.38 2.76 0.30", "Zn 55 (4 O) 3.83 26.3 26.4 26.8 26.6 0.14", "O 105 (Ga2Zn) 3.96 4.78 4.77 4.34 4.98 0.69"]}, "run_times": ["r²SCAN ground state, with core levels and field gradients, in VASP, 2 runs (162 to 163 atoms): 529 to 693 s each on 16 vCPUs (AMD EPYC).", "LAK ground state, with core levels and field gradients, in VASP (163 atoms): 594 s on 16 vCPUs (AMD EPYC).", "HSE06 ground state, with core levels and field gradients, in VASP (163 atoms): 3,408 s on 16 vCPUs (Intel Xeon)."]}